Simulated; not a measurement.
{"reaction": "MoO2(Me-amd)2 + NH3 → MoO2(NH2)(Me-amd) + HMe-amd", "what": "Exchange of Me-amd in bis(N,N'-dimethylacetamidinato)dioxomolybdenum with NH3, in the gas", "ligands": {"Me-amd": "N,N'-dimethylacetamidinato", "NH2": "amido"}, "about": "Each species is calculated as one uncharged molecule in vacuum, in its lowest form found, whatever its form in a real solid, liquid or vapour. Molecules are chosen to fill series, and some have never been made.", "series": ["Exchange of X in MoO2X2 with NH3, in the gas"], "method": {"program": "The DFT code, in Gaussian basis sets, with all electrons and scalar relativity (X2C).", "structures": "Shapes, conformers and spins were searched with the learned potential OrbMol-v2. The lowest few of each spin were then relaxed in PBE0-D3(BJ), which also gave the harmonic vibrations. That used x2c-TZVPPall on C and H, and the energies' basis on other atoms.", "energies": "Single points on those structures, each with a search for lower electronic states, in x2c-TZVPPall (quadruple zeta from K on) with added diffuse functions, and with no counterpoise correction. Open shells are unrestricted, and so is a singlet where that lowers it. Each species has the spin that is lowest in ωB97M-V, which is the main method. ωB97M(2) is a double hybrid.", "CCSD(T)": "On restricted Hartree–Fock orbitals, in x2c-TZVPPall, plus MP2's change on going to x2c-QZVPPall with added diffuse functions. Hf to Hg instead have cc-pwCVTZ-PP and cc-pwCVQZ-PP, with core potentials. The valence is correlated, with any shells just under it, and the rest is frozen. It isn't extrapolated to a complete basis.", "thermal_terms": "An ideal gas at 1 bar, of rigid rotors with PBE0-D3(BJ)'s unscaled harmonic vibrations. The entropy of modes under about 100 cm⁻¹ is damped by Grimme's formula. Only one conformer counts, so entropies and free energies of floppy molecules are rough. All the methods share these terms, and the spin–orbit shift.", "charges_and_bond_orders": "Intrinsic charges and spin populations come from the DFT code's own form of intrinsic atomic orbitals, and bond orders are Wiberg–Mayer indices in similar orbitals.", "spin_orbit_coupling": "Its shift is that of self-consistent two-component PBE0, in a triple-zeta basis with spin–orbit core potentials on heavy atoms. A light degenerate radical has its first-order lowering instead, and a free F, Cl or Br atom has its hydride's shift plus that lowering (an atom's from the DFT code's built-in PBE atom)."}, "check_against_measurements": "This reaction counts as unchecked, as the check had too few cases like it. On 30 measured exchange enthalpies (nearly all the mean, per ligand, of replacing all of a centre's halides, methyls or hydrides with HF or water), ωB97M-V is off by a mean of 5 kJ/mol (11%), and passes the marks that were set beforehand.", "check_of_the_search": "Of 139 random reactions that were searched again, with 2.5 times the effort and other random starts, 0 of 263 species and 2 of 32 saddles came out over 4 kJ/mol lower. The largest fall in a barrier was 41 kJ/mol (13%). The reaction enthalpies moved by a mean of 0.1 kJ/mol (0.04%). That leaves out 1 whose repeat hadn't ended.", "products_less_reactants": {"enthalpy_at_298_K_kJ_per_mol": {"ωB97M-V": 42.5, "PBE0-D3(BJ)": 36.9, "r²SCAN-D4": 42.0, "ωB97M(2)": 55.4, "CCSD(T)": 56.7}, "agreement": "The 5 values agree on its sign. They span 20 kJ/mol, or 47% of ωB97M-V's.", "its_parts_kJ_per_mol": {"ωB97M-V electronic energy": 42.7, "spin–orbit shift": 0.0, "PBE0-D3(BJ) zero-point energy": 3.5, "heating to 298 K": -3.7}, "PBE0-D3(BJ)_entropy_at_298_K_J_per_mol_K": 43, "ωB97M-V_Gibbs_energy_at_1_bar_kJ_per_mol": {"298 K": 30, "500 K": 19, "700 K": 7}, "D3(BJ)_dispersion's_part_of_PBE0's_value_kJ_per_mol": 13.4}, "barrier": {"path": "One step, in the reactant's spin, in which one molecule of the co-reactant binds to the centre, and passes a hydrogen to the leaving ligand's donor atom. No other mechanism was searched, and one may be faster. Any complex of the two reactants isn't calculated here. Where a Lewis acid meets a base such as NH3 or H2O, the barrier from their complex can be higher by 100 kJ/mol or more.", "search": "It's the lowest found in 24 tries with the learned potential OrbMol-v2, refined in PBE0-D3(BJ). Only the potential's own saddle, which lies close by, was followed downhill to both sides.", "check_against_measurements": "This kind of step is unchecked, as the check had no such case. A check on 9 measured activation energies (of β-hydride elimination from alkyls of B, Al and Ga, and of the decay of SiH4, Si2H6 and GeH4) missed its marks, as only 5 gave a saddle in PBE0. With ωB97M-V added for such saddles, 9 of the same cases give one, and ωB97M-V is off by a mean of 10 kJ/mol (6.3%), and most on Si2H6, whose saddle lies under its products. Its changes between like molecules are 83% off, and too few are clear for a verdict.", "notes": ["In enthalpy the saddle lies below the separate products, so parting those takes more than this barrier."], "from_the_separate_reactants_to_the_saddle_without_tunnelling": {"enthalpy_at_298_K_kJ_per_mol": {"ωB97M-V": 22.3, "PBE0-D3(BJ)": 9.0, "r²SCAN-D4": 8.4, "ωB97M(2)": 22.5, "CCSD(T)": 20.9}, "agreement": "The 5 values agree on its sign. They span 14 kJ/mol, or 64% of ωB97M-V's.", "its_parts_kJ_per_mol": {"ωB97M-V electronic energy": 25.7, "spin–orbit shift": 0.0, "PBE0-D3(BJ) zero-point energy": 5.3, "heating to 298 K": -8.7}, "PBE0-D3(BJ)_entropy_at_298_K_J_per_mol_K": -185, "ωB97M-V_Gibbs_energy_at_1_bar_kJ_per_mol": {"298 K": 77, "500 K": 114, "700 K": 149}, "D3(BJ)_dispersion's_part_of_PBE0's_value_kJ_per_mol": -21.4}, "saddle_in_PBE0-D3(BJ)": {"imaginary_wavenumber_cm⁻¹": 1030, "breaking": [{"bond": "N–H", "length_Å": 1.24, "order": 0.48}, {"bond": "Mo–N", "length_Å": 3.405, "order": 0.0}], "forming": [{"bond": "N–H", "length_Å": 1.318, "order": 0.39}, {"bond": "Mo–N", "length_Å": 2.155, "order": 0.5}], "moving_hydrogen's_intrinsic_charge_e": 0.29, "centre's_intrinsic_charge_e": 1.71, "atoms_Å": "Mo 0.000 0.000 0.000; O 0.086 -1.600 -0.539; O 1.405 0.331 0.862; C -0.877 0.015 3.131; N -1.150 -0.128 1.730; C -2.374 -0.385 1.228; C -3.529 -0.704 2.118; N -2.358 -0.330 -0.065; C -3.404 -0.746 -0.943; H -1.161 -0.879 3.698; H -1.391 0.876 3.577; H 0.194 0.163 3.263; H -4.462 -0.776 1.566; H -3.354 -1.651 2.633; H -3.633 0.067 2.884; H -3.093 -1.637 -1.499; H -3.606 0.038 -1.677; H -4.340 -0.985 -0.429; C -2.493 2.448 -3.280; N -1.647 1.995 -2.214; C -1.588 2.582 -1.044; C -2.418 3.797 -0.742; N -0.768 2.094 -0.112; C -0.613 2.849 1.115; H -2.300 3.485 -3.581; H -2.312 1.820 -4.154; H -3.561 2.364 -3.043; H -2.874 3.719 0.245; H -1.793 4.693 -0.738; H -3.203 3.939 -1.480; H -0.427 3.912 0.931; H -1.488 2.768 1.773; H 0.242 2.460 1.664; N 0.427 0.575 -2.033; H -0.620 1.176 -2.316; H 1.167 1.264 -2.093; H 0.675 -0.221 -2.605"}}, "repeat_with_ωB97M-V's_structures": {"barrier": {"enthalpy_at_298_K_kJ_per_mol": {"ωB97M-V": 19.5, "PBE0-D3(BJ)": 10.7, "r²SCAN-D4": 7.6, "ωB97M(2)": 20.4}, "change_from_the_first_kJ_per_mol": {"ωB97M-V electronic energy": -0.2, "zero-point energy": -3.4}}}, "rates": {"method": "Transition-state theory for this one path, with no tunnelling or recrossing, for a free precursor molecule in 100 Pa of the co-reactant. It's capped where the step or its reverse would outrun the collisions of hard spheres 5 Å across. Where the two bind by over about 90 kJ/mol, most of the precursor can be held as their complex, and reacts more slowly than this. It's the forward rate alone, in the high-pressure limit, so a small molecule at a reactor's pressure can be far slower, and a surface far faster. The rates aren't checked against measurements, and an error of 10 kJ/mol changes one 8-fold at 300 °C. The methods share their entropies, whose error can be tenfold too, and isn't in the spread.", "200 °C": {"log10_of_the_rate_per_s": {"ωB97M-V": -2.0, "PBE0-D3(BJ)": -0.5, "r²SCAN-D4": -0.5, "ωB97M(2)": -2.0, "CCSD(T)": -1.9}, "spread_across_methods_in_powers_of_ten": 1.6, "in_ωB97M-V": {"set_by": "the saddle", "ΔH_kJ_per_mol": 22, "log10_of_the_prefactor_of_exp(−ΔH/RT)_per_s": 0.4}}, "300 °C": {"log10_of_the_rate_per_s": {"ωB97M-V": -1.5, "PBE0-D3(BJ)": -0.2, "r²SCAN-D4": -0.2, "ωB97M(2)": -1.5, "CCSD(T)": -1.3}, "spread_across_methods_in_powers_of_ten": 1.3, "in_ωB97M-V": {"set_by": "the saddle", "ΔH_kJ_per_mol": 22, "log10_of_the_prefactor_of_exp(−ΔH/RT)_per_s": 0.5}}, "400 °C": {"log10_of_the_rate_per_s": {"ωB97M-V": -1.0, "PBE0-D3(BJ)": 0.0, "r²SCAN-D4": 0.0, "ωB97M(2)": -1.1, "CCSD(T)": -0.9}, "spread_across_methods_in_powers_of_ten": 1.1, "in_ωB97M-V": {"set_by": "the saddle", "ΔH_kJ_per_mol": 23, "log10_of_the_prefactor_of_exp(−ΔH/RT)_per_s": 0.7}}}, "species": [{"species": "MoO2(Me-amd)2", "name": "bis(N,N'-dimethylacetamidinato)dioxomolybdenum", "formula": "C8H18MoN4O2", "spin": "singlet", "starts_relaxed": {"by the learned potential": 32, "by DFT, until clearly higher": 1}, "in_PBE0-D3(BJ)": {"bonds_to_the_centre": [{"ligand": "O", "count": 2, "distances_Å": {"Mo–O": 1.687}, "bond_order": 1.78, "relaxed_force_constant_N_per_m": 768, "ligand's_intrinsic_charge_e": -0.56}, {"ligand": "Me-amd", "count": 2, "binds": "by 2 of its 2 possible donor atoms", "distances_Å": {"Mo–N": [2.066, 2.31]}, "sum_of_those_bonds'_orders": 0.89, "ligand's_intrinsic_charge_e": -0.29}], "angles_degrees": {"N–Mo–N": [59, 78, 90, 141], "N–Mo–O": [92, 94, 109, 151], "O–Mo–O": [108]}, "centre's_charge_e": {"intrinsic": 1.7, "Bader": 2.65}, "dipole_moment_D": 6.18, "highest_filled_level_eV": -6.14, "orbital_gap_eV": 4.74, "zero_point_energy_kJ_per_mol": 707.3, "entropy_at_298_K_J_per_mol_K": 611, "strongest_harmonic_infrared_bands_[cm⁻¹,km/mol]": [[1010, 186], [1430, 181], [1520, 349], [1691, 406], [3002, 188]], "atoms_Å": "Mo 0.000 0.000 0.000; O 0.114 -1.222 -1.157; O 1.563 0.420 0.473; C 0.219 -1.081 3.049; N -0.481 -0.859 1.816; C -1.807 -1.024 1.657; C -2.648 -1.659 2.711; N -2.182 -0.567 0.504; C -3.475 -0.676 -0.087; H 0.153 -2.125 3.375; H -0.152 -0.447 3.863; H 1.270 -0.845 2.897; H -3.704 -1.658 2.452; H -2.327 -2.690 2.871; H -2.518 -1.130 3.657; H -4.230 -1.093 0.587; H -3.433 -1.310 -0.978; H -3.824 0.310 -0.408; C -0.951 1.428 -2.752; N -0.684 1.415 -1.342; C -1.054 2.389 -0.490; C -1.602 3.687 -0.979; N -0.855 2.017 0.734; C -0.996 2.812 1.910; H -0.456 2.267 -3.254; H -0.567 0.506 -3.184; H -2.023 1.481 -2.975; H -1.912 4.336 -0.164; H -0.851 4.206 -1.577; H -2.461 3.504 -1.628; H -1.427 3.799 1.721; H -1.639 2.300 2.632; H -0.023 2.956 2.389"}}, {"species": "NH3", "name": "ammonia", "formula": "H3N", "smiles": "N", "spin": "singlet"}, {"species": "MoO2(NH2)(Me-amd)", "name": "amido(N,N'-dimethylacetamidinato)dioxomolybdenum", "formula": "C4H11MoN3O2", "spin": "singlet", "starts_relaxed": {"by the learned potential": 32, "by DFT, until clearly higher": 3}, "in_PBE0-D3(BJ)": {"bonds_to_the_centre": [{"ligand": "O", "count": 2, "distances_Å": {"Mo–O": 1.684}, "bond_order": 1.77, "relaxed_force_constant_N_per_m": 779, "ligand's_intrinsic_charge_e": -0.57}, {"ligand": "NH2", "count": 1, "distances_Å": {"Mo–N": 1.952}, "bond_order": 0.94, "relaxed_force_constant_N_per_m": 334, "ligand's_intrinsic_charge_e": -0.28}, {"ligand": "Me-amd", "count": 1, "binds": "by 2 of its 2 possible donor atoms", "distances_Å": {"Mo–N": [2.137, 2.179]}, "sum_of_those_bonds'_orders": 0.91, "ligand's_intrinsic_charge_e": -0.28}], "angles_degrees": {"N–Mo–N": [60, 88, 148], "N–Mo–O": [94, 103, 120], "O–Mo–O": [114]}, "centre's_charge_e": {"intrinsic": 1.71, "Bader": 2.62}, "dipole_moment_D": 6.01, "highest_filled_level_eV": -6.46, "orbital_gap_eV": 5.08, "zero_point_energy_kJ_per_mol": 428.7, "entropy_at_298_K_J_per_mol_K": 486, "strongest_harmonic_infrared_bands_[cm⁻¹,km/mol]": [[430, 182], [1000, 252], [1027, 109], [1556, 187], [1674, 248]], "atoms_Å": "Mo 0.000 0.000 0.000; O 1.645 -0.355 -0.061; O -0.992 -1.352 -0.154; N -0.271 0.547 1.854; H 0.384 1.123 2.361; H -1.173 0.538 2.306; C 0.160 -0.129 -3.352; N -0.124 0.521 -2.112; C -0.586 1.723 -1.905; C -0.940 2.747 -2.925; N -0.708 1.927 -0.594; C -1.186 3.146 -0.011; H -0.436 -1.040 -3.446; H 1.213 -0.419 -3.393; H -0.052 0.508 -4.215; H -0.771 2.394 -3.939; H -1.990 3.025 -2.819; H -0.347 3.649 -2.762; H -2.210 3.384 -0.321; H -1.187 3.038 1.072; H -0.550 4.004 -0.257"}}, {"species": "HMe-amd", "name": "N,N'-dimethylacetamidine", "formula": "C4H10N2", "smiles": "CN=C(C)NC", "spin": "singlet"}], "run_times": ["search over shapes, conformers and spins, with the learned potential OrbMol-v2, 4 runs (4 to 33 atoms): 11 to 254 s each on 4 vCPUs (AMD EPYC).", "PBE0-D3(BJ) relaxations and vibrations, in the DFT code (33 atoms): 918 s on 16 vCPUs (AMD EPYC).", "single points in four functionals, with PBE0's charges and bond orders, in the DFT code, 4 runs (33 to 37 atoms): 186 to 310 s each on 16 vCPUs (AMD EPYC, Intel Xeon).", "PBE0-D3(BJ) relaxations and vibrations, in the DFT code, 2 runs (4 to 16 atoms): 7 to 44 s each on 4 vCPUs (AMD EPYC).", "single points in four functionals, with PBE0's charges and bond orders, in the DFT code, 3 runs (4 to 16 atoms): 7 to 51 s each on 4 vCPUs (AMD EPYC).", "PBE0-D3(BJ) relaxations and vibrations, in the DFT code (21 atoms): 959 s on 8 vCPUs (Intel Xeon).", "single points in four functionals, with PBE0's charges and bond orders, in the DFT code (21 atoms): 144 s on 8 vCPUs (AMD EPYC).", "PBE0 single points without and with spin–orbit coupling, in the DFT code, 2 runs (33 to 37 atoms): 24 to 29 s each on 16 vCPUs (AMD EPYC).", "CCSD(T) in a triple-zeta basis, and MP2 in a quadruple-zeta one, in the DFT code, 3 runs (21 to 37 atoms): 28 to 146 s each on one H200.", "PBE0 single points without and with spin–orbit coupling, in the DFT code, 2 runs (4 to 16 atoms): 3 to 6 s each on 4 vCPUs (AMD EPYC).", "CCSD(T) in a triple-zeta basis, and MP2 in a quadruple-zeta one, in the DFT code (4 atoms): 3 s on 4 vCPUs (AMD EPYC).", "PBE0 single points without and with spin–orbit coupling, in the DFT code (21 atoms): 17 s on 8 vCPUs (AMD EPYC).", "CCSD(T) in a triple-zeta basis, and MP2 in a quadruple-zeta one, in the DFT code (16 atoms): 42 s on 16 vCPUs (AMD EPYC).", "search for the saddle point, with the learned potential OrbMol-v2 (37 atoms): 1,279 s on 4 vCPUs (AMD EPYC).", "PBE0-D3(BJ) saddle search and vibrations, in the DFT code (37 atoms): 431 s on 16 vCPUs (AMD EPYC).", "ωB97M-V saddle search, relaxations and vibrations, in the DFT code (37 atoms): 1,643 s on 32 vCPUs (Intel Xeon)."]}